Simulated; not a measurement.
{"formula": "KSc2F7", "space_group": "Cmmm", "property": "vacancy", "of": {"defect": "F vacancy", "site": ["F", "8q", 0.1893, 0.1444, 0.5], "charge": 0}, "method": {"name": "r²SCAN supercell, relaxed in a fixed cell", "program": "dft", "known_error": "In 25 pure metals the vacancy's energy was 0.3 eV from the measured one on average and up to 1.1 eV off, and five vacancies other than O's in compounds with a gap were 0.2 to 1.1 eV too low; no alloy or metallic compound was checked, and of magnetic compounds only two oxides, whose O vacancies were 0.3 and 0.9 eV too high."}, "notes": ["It is in a supercell of 60 atoms that repeats every 10.2 Å.", "In the compound the chemical potential of F is at most its element's, and wherever it is lower, the vacancy costs less by as much.", "This functional tends to spread electrons that may really be localised, with a distortion and a deep level, and no starting structure was made to localise a single one.", "Only the neutral defect was calculated, though in a crystal with a gap a charged one may cost less.", "An element's sites are numbered in the order in which the structure lists them.", "The remaining notes are on the crystal's structure and ground state.", "The gap of a halide in r²SCAN is typically 25 to 35% too narrow, by our tests."], "structure": {"cell": {"a": 6.525, "b": 10.59, "c": 4.043}, "sites": [["K", "2a", 0, 0, 0], ["Sc", "4j", 0, 0.3068, 0.5], ["F", "2c", 0.5, 0, 0.5], ["F", "4i", 0, 0.2968, 0], ["F", "8q", 0.1893, 0.1444, 0.5]], "relaxed_in": "r²SCAN", "starting_structure": "a calculated one from the Materials Project"}, "values": {"formation_energy_with_its_atom_put_in_its_element_eV": 6.38, "the_same_with_no_atom_moved_eV": 6.93, "element_as": "F₂ molecules", "change_of_net_moment_muB": null}, "ground_state": {"method": "r²SCAN", "program": "dft", "energy_above_hull_meV_per_atom": 0, "magnetic_order": "none"}, "notes_on_the_results": {"notes": ["Of the sites that DFT relaxed, the cheapest is F3.", "Relaxing moves the nearest atoms: 2 Sc by 0.23 Å outwards on average; 2 F by 0.07 to 1.07 Å inwards. The distances that shorten by 0.4 Å or more, to under 3.6 Å, are 1 F–K from 3.84 to 3.43 Å, 2 F–F from 3.96 to 3.09 Å and 1 F–F from 4.04 to 3.48 Å.", "It has no moment in this cell, where both spins share an odd number of electrons equally, though a lone vacancy would have at least one unpaired. A state with 1.0 μB lies 0.02 eV lower in this cell. It was set aside, since it lies higher once each has its estimated correction for band filling. That estimate is rough for such a vacancy, so its moment is unsure. The crystal's gap in r²SCAN is 6.55 eV, and the vacancy leaves 1.0 electrons in the conduction band or near it. Electrons or holes crowd the band of so small a cell, and an estimate of that, 0.26 eV, has been taken off the energy. Even so, the vacancy's energy can lie 0.5 eV from a lone one's.", "A learned potential (PET-OMat) gave DFT its first guesses. It also pushed the atoms around this vacancy to look for other minima, and the lowest that it reached in that way led DFT to the same energy as another starting structure. Also relaxed: F3 from the undistorted crystal, 0.01 eV higher, but 0.25 eV lower without our estimates for crowded bands (its largest move is F's 0.26 Å and its highest filled level lies about 5.7 eV above the valence band); F1 from its first guess, 0.14 eV higher, but 0.12 eV lower without our estimates for crowded bands (its largest move is F's 0.06 Å and its highest filled level lies about 5.7 eV above the valence band); F1 from a pushed guess, 0.49 eV higher (its largest move is F's 1.92 Å, its shortest new contact is F–Sc at 2.18 Å and its highest filled level lies about 6.7 eV above the valence band). A further site was relaxed only with that potential, which puts F2 higher, though it can misrank them."]}, "run_times": {"this_property": ["The learned potential PET-OMat, relaxations of a supercell with a vacancy (59 atoms, 3 defect positions): 1.9 min on 16 vCPUs (AMD EPYC).", "r²SCAN relaxation in a fixed cell, 11 runs (9 k-points): from 23 s (59 atoms, 6 steps) to 58 s (59 atoms, 11 steps) on 16 vCPUs (AMD EPYC), summing to 5.9 min.", "r²SCAN single point, 16 runs: from 14 s (59 atoms, 9 k-points) to 56 s (59 atoms, 24 k-points, spin-polarised) on 16 vCPUs (AMD EPYC), summing to 7.6 min.", "r²SCAN single point, 2 runs (10 atoms): 5 s (54 k-points) and 8 s (144 k-points) on 4 vCPUs (AMD EPYC).", "Together these used 4.1 vCPU-hours.", "Its runs, timed or not, include those on the perfect crystal, but not any shared ones behind its element's energy."]}}